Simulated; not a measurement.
{"formula": "MnB2", "space_group": "P6/mmm", "property": "relaxed structure and ground state", "method": {"name": "MS2", "program": "VASP 6.6.1", "in_general": "The crystal is relaxed with density functional theory in VASP, a plane-wave PAW code, using MS2, a meta-GGA functional, with spin. DFT starts from a learned potential's guess (PET-MAD or PET-OMat) where that lies near the starting structure, and from the starting structure too where the guess goes far. A few collinear magnetic orders are tried wherever a moment survives, and the relaxation keeps the starting symmetry unless such an order lowers it. All this is at 0 K, for perfectly ordered crystals, without zero-point energy, spin–orbit coupling, a Hubbard U or long-range dispersion forces. VASP gives the energies, forces and stresses, and our own optimiser moves the atoms and the cell, with the stress corrected for the finite cutoff. In our tests, runs on one structure settled in states up to 0.17 eV per atom apart, and volumes were up to 8% too small.", "caveats": ["In our tests on magnetic metals, MS2's runs in VASP on one structure settled in states up to 0.17 eV per atom apart."]}, "structure": {"cell": {"a": 2.978, "c": 3.01}, "sites": [["Mn", "1a", 0, 0, 0], ["B", "2d", "1/3", "2/3", 0.5]], "relaxed_in": "MS2", "starting_structure": "a measured one from the Crystallography Open Database", "before_relaxation": {"space_group": "P6/mmm", "cell": {"a": 3.007, "c": 3.037}, "sites": [["Mn", "1a", 0, 0, 0], ["B", "2d", "1/3", "2/3", 0.5]]}}, "values": {"volume_Å3_per_atom": 7.7, "density_g_per_cm3": 5.5, "formation_energy_eV_per_atom": -0.302, "band_gap_eV": 0.0, "magnetic_order": "antiferromagnetic", "net_spin_moment_μB_per_formula_unit": 0.0, "largest_atomic_spin_moment_μB": 2.6}, "measured": ["Measured at an unlisted temperature: a = 3.007 Å and c = 3.037 Å (Acta Chemica Scandinavica, 1960; COD 9015638). The relaxed volume is 2.8% smaller."], "notes_on_the_results": {"notes": ["Relaxed MnB₂: space group P6/mmm, 3 atoms in the primitive cell, 7.70 Å³ per atom, 5.50 g/cm³", "Neighbours: Mn has 12 B at 2.28 Å and 8 Mn (6 at 2.98 and 2 at 3.01 Å). B has 3 B at 1.72 Å and 6 Mn at 2.28 Å.", "Formation energy: −0.302 eV per atom, from antiferromagnetic distorted δ-Mn (space group I4/mmm, not its usual form) and α-rhombohedral B (space group R-3m).", "Magnetism: antiferromagnetic, with no net moment. Spins are parallel out to 2.98 Å, and opposed in all of the Mn–Mn pairs at 3.01 Å and in all at 4.23 Å. The spins form alternating (001) layers, 3.0 Å apart. The moments within atomic spheres, whose radii are about 0.4 of each atom's shortest bond and so grow with it, are Mn ±2.60 μB.", "This is the lowest state found from 19 collinear starts. On one structure close to the final one, rougher runs with fewer k-points give the states these energies in meV per Mn, by the share of Mn–Mn pairs that are opposed: this order (none at 2.98 Å and all at 3.01 Å), −65; parallel (1.8 μB on Mn), 0; none at 2.98 Å and half at 3.01 Å, +14.1; 2/3 at 2.98 Å and none at 3.01 Å (1.9 μB on Mn), +211. With each relaxed and with the full k-points, this state lies 46 meV per Mn below parallel spins. The list leaves out further states, from +241 up.", "Band gap (MS2): none, so it is a metal. Its electrons could fill whole bands, but these overlap the next by at least 0.79 eV. The density of states at the Fermi level, averaged over about 0.1 eV, is 0.16 per eV per atom."]}, "run_times": {"this_calculation": ["VASP, MS2 single point, 29 runs: from 28 s (3 atoms, 252 k-points, spin-polarised, light settings) to 16 min (12 atoms, 432 k-points, spin-polarised, light settings) on 4 vCPUs, summing to 1.8 h.", "The learned potential PET-OMat, finite-difference Hessian to precondition DFT's relaxation, 8 runs: from 9 s to 12 s (both of those: 3 atoms) on 4 vCPUs (AMD EPYC), summing to 84 s.", "VASP, MS2 relaxation, 2 runs (3 atoms, 10×10×10 k-mesh, spin-polarised): 2.9 min (3 steps) and 3.4 min (4 steps) on 4 vCPUs (AMD EPYC).", "VASP, MS2 relaxation, 6 runs (spin-polarised): from 3.0 min (3 atoms, 18×18×18 k-mesh, 3 steps) to 11 min (12 atoms, 224 k-points, 5 steps) on 16 vCPUs, summing to 41 min.", "VASP, MS2 single point with band energies (6 atoms, 1,183 k-points, bands at 858 k-points, spin-polarised): 10 min on 16 vCPUs (Intel Xeon).", "Together these used 21 vCPU-hours."]}}